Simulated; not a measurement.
{"title": "On fluorinated rutile SnO₂(110), with 9.3 F per nm², one Sn atom takes 3 SCH₃ in exchange for the surface's halide", "sort": "ligand exchange", "process": "A model of a step in thermal atomic layer etching. Materials and reagents are varied systematically, so this pair needn't be a known or workable etch.", "surface": "fluorinated rutile SnO₂(110), with 9.3 F per nm². The reacting atom is one of the top Sn atoms, chosen for its bonds to F. It starts with 5 O and 1 F as neighbours, of which 1 F is terminal.", "notation": "Each energy is that of its equation's right side less the left, so it's negative where energy is released. What isn't in square brackets is a gas.", "series": [{"series": "On fluorides and fluorinated surfaces, a metal atom takes 3 SCH₃ in exchange for the surface's halide", "what_changes": "the surface", "here": "fluorinated rutile SnO₂(110), with 9.3 F per nm²"}, {"series": "On fluorinated rutile SnO₂(110), with 9.3 F per nm², one Sn atom takes 3 of an anionic ligand in exchange for the surface's halide", "what_changes": "the ligand", "here": "SCH₃"}, {"series": "On fluorinated rutile SnO₂(110), with 9.3 F per nm², one Sn atom takes one SCH₃ after another", "what_changes": "their number", "here": 3}], "method": {"slab": "The slab was cut from the bulk crystal, with 4 trilayers, of which the lowest 2 are held. Some of the top layer's O were each exchanged for two F, at places that were sought with the learned potential PET-MAD and ranked in r²SCAN+rVV10. Its back has the same ending, which is held too. For this record DFT relaxed all but the 78 held atoms of the slab's 156 (Sn₄₈O₈₄F₂₄), in a periodic cell of 11.71 by 11.71 Å at 70° (1.29 nm²) that is 35 Å high.", "dft": "Plane-wave PAW DFT in our DFT code, with a cutoff of 570 eV (around which the plane waves fade out), the Γ point alone, Gaussian smearing of 0.02 eV and a dipole correction. Each gas is one molecule in a box, at the same cutoff. Structures were converged on r²SCAN+rVV10's own forces, to 0.03 eV/Å unless a doubt says otherwise, by our optimiser, in which a learned potential only chooses the next point. Each energy is then a single point with a search for lower electronic states, magnetic ones included. The values in HSE06-D3(BJ), rev-vdW-DF2, RPBE and ωB97M-V are such single points on r²SCAN+rVV10's structures, and not those methods' own minima or saddles. RPBE has no dispersion term, so can put a state that dispersion binds, as it does a large adsorbed molecule, far too high.", "search": "Each changed surface was searched with the potential PET-MAD-S 1.6, learned from r²SCAN without spin, with D3(BJ) added, in 480 to 768 relaxations from random starts, short hot dynamics, ligands placed anew and hops of anions. Only forms in which every ligand is whole and bonded to the reacting atom, and no other metal atom has moved by over 1.6 Å, were counted. Those counts include a deeper search, from new starts and with more moves of anions, for the surface with 2 SCH₃ on its Sn atom and 2 F fewer, the surface with 3 SCH₃ on its Sn atom and 3 F fewer and the surface without its Sn atom and 4 F. The vacancy was also searched without the limit on moves, which gained 0.1 eV at most. More starts were then made from these states' forms and their relatives' (with other ligands, or more or fewer, on this slab or a like one), and most were first relaxed and ranked with a second learned potential. Such a start led DFT to the given form of [the surface with 2 SCH₃ on its Sn atom and 2 F fewer] and [the surface with 3 SCH₃ on its Sn atom and 3 F fewer]. This record's counts and times leave out that ranking, and the starts that weren't kept. Molecules' shapes and spins were searched with the learned potential OrbMol-v2. DFT relaxed the lowest one or few of each, and its own lowest is given. A lower form may exist."}, "known_errors": ["This sort missed our check against the temperatures at which chlorosilanes and TiCl₄ begin to etch fluoride powders, which tests only an order. Over 17 cases, the energy of an atom's whole removal from one flat face in r²SCAN+rVV10 put 28 of 38 like pairs (74%) in the measured order, where the mark was 75% and chance gives 50%. Those cases rest on seven slabs, and no other ligand or sort of surface was tested.", "A search with twice the effort and another seed led DFT to a form of one of the changed surfaces over 0.1 eV lower in 11 of 46 repeated cases (by up to 1.33 eV). Those repeats were made without any deeper search. On halides, slabs with 1.5 to 2.1 times the atoms changed 12 cases' energies by 0.076 eV on average (2.1% of their mean size), and by at most 0.22. VASP, on the same structures and where it found the same total moments, changed 26 cases' energies by 0.035 eV on average (1.3% of their mean size), and by at most 0.18. A finer k-mesh changed 24 cases' energies by 0.007 eV on average (0.2% of their mean size), and by at most 0.08.", "With two or more ligands on the atom, one search alone can miss a far lower form. ", "Molecules and crystals passed our check of the changes between like cases, against measured or tabulated enthalpies, which include the vibrations that these energies lack. r²SCAN+rVV10's mean errors, with their shares of the enthalpies' mean size, were 0.17 eV (5%) for 19 sublimations of halides, 0.10 eV (9%) for 13 gaseous dimers and adducts, 0.31 eV (33%) for 9 gas reactions that each exchange two to four F for Cl (half of it from InF₃ alone) and 0.33 eV (35%) for 4 reactions that form gaseous acetylacetonates. In the first two groups its values mostly lie above the enthalpies. On r²SCAN+rVV10's structures the four shares were 4, 8, 50 and 52% in HSE06-D3(BJ); 11, 10, 39 and 46% in rev-vdW-DF2; 43, 42, 41 and 53% in RPBE; 4, 5, 35 and 24% in ωB97M-V.", "Energies are electronic ones, extrapolated to no smearing, with no zero-point, thermal or entropy terms and no spin–orbit coupling. They hold for this slab and coverage, and the slab's size wasn't varied for this case.", "These are differences between minima. No barrier was calculated, nor any decomposition of the ligands, and each gas is the one written molecule, though some would condense or form larger ones."], "doubts": ["Binding on this face changes with the number of layers. On the bare slab, split water is bound about 0.1 eV (6%) more weakly than with five or six."], "values": [{"quantity": "energy to take up the last ligand from its acid", "definition": "[the surface with 2 SCH₃ on its Sn atom and 2 F fewer] + CH₃SH → [the surface with 3 SCH₃ on its Sn atom and 3 F fewer] + HF", "eV": {"r²SCAN+rVV10": -0.03, "HSE06-D3(BJ)": -0.2, "rev-vdW-DF2": -0.24, "RPBE": 0.2}, "agreement": "The 3 methods with dispersion agree on the sign, and span 0.21 eV."}, {"quantity": "energy for the atom to leave with its ligands", "definition": "[the surface with 3 SCH₃ on its Sn atom and 3 F fewer] → [the surface without its Sn atom and 4 F] + SnF(SCH₃)₃", "eV": {"r²SCAN+rVV10": 4.09, "HSE06-D3(BJ)": 4.15, "rev-vdW-DF2": 3.49, "RPBE": 0.97}, "agreement": "The 3 methods with dispersion agree on the sign, and span 0.66 eV, or 16% of r²SCAN+rVV10's value. RPBE, without dispersion, has the same sign as r²SCAN+rVV10."}, {"quantity": "energy for the atom to leave as its plain halide", "definition": "[the starting surface] → [the surface without its Sn atom and 4 F] + SnF₄", "eV": {"r²SCAN+rVV10": 5.96, "HSE06-D3(BJ)": 5.73, "rev-vdW-DF2": 4.69, "RPBE": 2.67, "ωB97M-V": 5.98}, "agreement": "The 4 methods with dispersion agree on the sign, and span 1.29 eV, or 22% of r²SCAN+rVV10's value. RPBE, without dispersion, has the same sign as r²SCAN+rVV10."}, {"quantity": "energy of the whole removal from this site", "definition": "[the starting surface] + 3 CH₃SH → [the surface without its Sn atom and 4 F] + SnF(SCH₃)₃ + 3 HF", "eV": {"r²SCAN+rVV10": 5.38, "HSE06-D3(BJ)": 4.81, "rev-vdW-DF2": 3.99, "RPBE": 2.24, "ωB97M-V": 5.37}, "agreement": "The 4 methods with dispersion agree on the sign, and span 1.39 eV, or 26% of r²SCAN+rVV10's value. RPBE, without dispersion, has the same sign as r²SCAN+rVV10."}], "notes": ["In the search for the surface with 2 SCH₃ on its Sn atom and 2 F fewer, the learned potential met a form 2.51 eV below the given one, in which a ligand broke up or bonded to another atom than a metal's, and which DFT didn't calculate. That form was passed over, so the state may be metastable.", "With 2 SCH₃, 2 of the surface's own O have changed site. That state's energy includes this, on which the methods can differ much.", "In the search for the surface with 3 SCH₃ on its Sn atom and 3 F fewer, the learned potential met a form 1.99 eV below the given one, in which a ligand broke up or bonded to another atom than a metal's, and which DFT didn't calculate. That form was passed over, so the state may be metastable.", "With 3 SCH₃, 2 of the surface's own O have changed site. That state's energy includes this, on which the methods can differ much."], "states": {"about": "All of these are r²SCAN+rVV10's, unless a key names another method. An atom's number is its place in the cell, and a bonded neighbour is any atom within about 1.3 times the sum of the covalent radii. A slab's gap and edges are those of the whole thin slab at its k-points, surface states and underside included, so they aren't the material's own. Where a molecule has no bound empty level, its LUMO is a state of its box. The dipole is the whole cell's, and is positive where its positive end is on top. Numbers differ from state to state. Positions are those of the reacting atom, its ligands and their bonded neighbours, or of the atoms around a vacancy, with the vacuum along +z.", "each": [{"state": "the starting surface", "formula": "Sn₄₈O₈₄F₂₄", "bonded_neighbours_Å": {"Sn139": "F151 1.90, O109 2.09, O123 2.09, O131 2.09, O127 2.09, O121 2.09"}, "bonds_that_tie_it_to_the_surface_Å": {"Sn139": [2.09, 2.09, 2.09, 2.09, 2.09]}, "bader_charges_e": {"Sn139": 2.65}, "gap_eV": {"r²SCAN+rVV10": 2.17, "HSE06-D3(BJ)": 3.29}, "band_edges_from_the_vacuum_eV": {"r²SCAN+rVV10": {"highest_filled": -9.93, "lowest_empty": -7.76}, "HSE06-D3(BJ)": {"highest_filled": -10.93, "lowest_empty": -7.64}}, "dipole_e_Å": -0.01, "positions_Å": "O109 7.16 0.92 16.07; O121 9.24 0.74 18.04; O123 6.62 -1.09 18.04; O127 5.08 1.10 18.04; O131 7.70 2.94 18.04; Sn139 7.16 0.92 18.15; F151 7.16 0.92 20.05"}, {"state": "the surface with 2 SCH₃ on its Sn atom and 2 F fewer", "formula": "Sn₄₈C₂H₆S₂O₈₄F₂₂", "other_starts_relaxed_by_dft_lie_higher_by_eV": [0.73, 0.85, 0.88, 0.89, 0.89, 0.97], "bonded_neighbours_Å": {"Sn139": "O131 2.06, O121 2.08, O127 2.11, S155 2.36, S160 2.80"}, "bonds_that_tie_it_to_the_surface_Å": {"Sn139": [2.06, 2.08, 2.11]}, "ligands'_bonds_to_metal_atoms_Å": ["SCH₃: S155–Sn139 2.36", "SCH₃: S160–Sn139 2.80, S160–Sn144 2.49"], "rise_from_its_starting_place_Å": 1.38, "bader_charges_e": {"Sn139": 2.07, "S155": -0.3, "S160": -0.39, "sum over the ligands": -0.4}, "gap_eV": {"r²SCAN+rVV10": 1.35, "HSE06-D3(BJ)": 2.1}, "dipole_e_Å": 1.49}, {"state": "the surface with 3 SCH₃ on its Sn atom and 3 F fewer", "formula": "Sn₄₈C₃H₉S₃O₈₄F₂₁", "other_starts_relaxed_by_dft_lie_higher_by_eV": [0.34, 0.34, 1.04, 2.11, 2.23, 2.39, 2.54], "bonded_neighbours_Å": {"Sn139": "O123 2.14, O127 2.15, O131 2.16, S154 2.44, S164 2.83, S159 2.84"}, "bonds_that_tie_it_to_the_surface_Å": {"Sn139": [2.14, 2.15, 2.16]}, "ligands'_bonds_to_metal_atoms_Å": ["SCH₃: S154–Sn139 2.44", "SCH₃: S159–Sn139 2.84, S159–Sn144 2.51", "SCH₃: S164–Sn139 2.83, S164–Sn140 2.52"], "rise_from_its_starting_place_Å": 1.58, "bader_charges_e": {"Sn139": 1.99, "S154": -0.4, "S159": -0.36, "S164": -0.37, "sum over the ligands": -0.74}, "gap_eV": {"r²SCAN+rVV10": 0.98, "HSE06-D3(BJ)": 1.73}, "band_edges_from_the_vacuum_eV": {"r²SCAN+rVV10": {"highest_filled": -6.34, "lowest_empty": -5.36}, "HSE06-D3(BJ)": {"highest_filled": -6.92, "lowest_empty": -5.19}}, "dipole_e_Å": 1.72, "positions_Å": "O123 5.30 3.58 19.25; O127 5.09 1.17 18.26; O131 7.64 2.96 18.26; Sn139 6.49 1.87 19.74; Sn140 4.60 -0.83 18.12; Sn144 9.69 2.72 18.12; S154 6.07 2.42 22.07; C155 5.46 4.14 22.09; H156 5.35 4.37 23.15; H157 4.50 4.23 21.59; H158 6.17 4.83 21.65; S159 9.25 1.80 20.41; C160 9.35 3.32 21.40; H161 9.10 3.06 22.43; H162 8.66 4.08 21.04; H163 10.37 3.68 21.33; S164 5.60 -0.72 20.43; C165 4.10 -0.33 21.40; H166 4.41 -0.23 22.44; H167 3.64 0.59 21.07; H168 3.42 -1.17 21.28"}, {"state": "CH₃SH", "formula": "CH₄S", "bonded_neighbours_Å": {"H1": "S2 1.34"}, "bader_charges_e": {"H1": -0.06, "S2": 0.02}}, {"state": "HF", "formula": "HF", "bonded_neighbours_Å": {"H1": "F2 0.92"}, "bader_charges_e": {"H1": 0.72, "F2": -0.72}}, {"state": "the surface without its Sn atom and 4 F", "formula": "Sn₄₇O₈₄F₂₀", "other_starts_relaxed_by_dft_lie_higher_by_eV": [0.21, 0.46], "bonded_neighbours_Å": {"O109": "Sn85 1.97, Sn90 1.98", "O121": "Sn135 1.94, Sn143 1.95", "O131": "Sn136 1.94, Sn143 1.95", "O123": "Sn139 1.95, Sn133 1.95", "O127": "Sn139 1.95, Sn134 1.95", "Sn139": "O123 1.95, O127 1.95, O110 2.01, O126 2.16, O129 2.16", "Sn143": "O131 1.95, O121 1.95, O111 2.01, O122 2.11, O132 2.11", "Sn133": "O123 1.95, O128 2.04, O117 2.05, O115 2.06, F144 2.09, F149 2.15"}, "gap_eV": {"r²SCAN+rVV10": 1.68, "HSE06-D3(BJ)": 2.74}, "dipole_e_Å": 1.01, "positions_Å": "O109 7.17 0.92 16.01; O121 9.44 0.78 18.42; O123 6.51 -1.29 18.44; O127 4.86 1.07 18.44; O131 7.81 3.11 18.42; Sn133 7.75 -2.73 18.02; Sn139 4.66 -0.83 18.03; Sn143 9.67 2.67 18.02"}, {"state": "SnF(SCH₃)₃", "formula": "SnC₃H₉S₃F", "other_starts_relaxed_by_dft_lie_higher_by_eV": [0.09], "bonded_neighbours_Å": {"Sn1": "F2 1.94, S3 2.38, S13 2.38, S8 2.38"}, "bader_charges_e": {"Sn1": 1.81, "F2": -0.74, "S3": -0.43, "S8": -0.43, "S13": -0.43}, "homo_lumo_gap_eV": {"r²SCAN+rVV10": 3.83, "HSE06-D3(BJ)": 4.66}, "positions_Å": "Sn1 10.25 8.92 8.67; F2 9.82 9.51 6.86; S3 10.33 10.95 9.90; C4 11.34 11.92 8.71; H5 11.38 12.93 9.12; H6 12.34 11.51 8.64; H7 10.86 11.94 7.74; S8 12.34 7.82 8.41; C9 11.92 6.83 6.93; H10 11.59 7.48 6.12; H11 12.84 6.32 6.64; H12 11.15 6.09 7.15; S13 8.43 7.49 9.23; C14 7.08 8.57 8.62; H15 7.22 8.82 7.58; H16 7.00 9.47 9.22; H17 6.16 7.99 8.74"}, {"state": "SnF₄", "formula": "SnF₄", "bonded_neighbours_Å": {"Sn1": "F5 1.88, F4 1.88, F2 1.88, F3 1.88"}, "bader_charges_e": {"Sn1": 2.72, "F5": -0.68}}]}, "run_times": ["r²SCAN+rVV10 relaxation in our DFT code, with the learned potential PET-MAD choosing the steps, 21 runs (151 to 168 atoms): 70 to 703 s each on 16 vCPUs (AMD EPYC, AMD EPYC 9755, Intel Xeon, Intel Xeon 6975P-C).", "r²SCAN+rVV10 single point in our DFT code, with a search for lower electronic states, 21 runs (151 to 168 atoms): 98 to 292 s each on 16 vCPUs (AMD EPYC, AMD EPYC 9755, Intel Xeon, Intel Xeon 6975P-C).", "search for low forms with the learned potential PET-MAD and D3(BJ), 9 runs (151 to 168 atoms): 1,979 to 5,797 s each on 16 vCPUs (AMD EPYC, Intel Xeon).", "search for low forms with the learned potential PET-MAD and D3(BJ) (156 atoms): 2,001 s on 32 vCPUs (Intel Xeon).", "rev-vdW-DF2 single point in our DFT code, with a search for lower electronic states, 5 runs (151 to 168 atoms): 67 to 217 s each on 16 vCPUs (AMD EPYC, AMD EPYC 9755, Intel Xeon).", "RPBE single point in our DFT code, with a search for lower electronic states, 5 runs (151 to 168 atoms): 55 to 160 s each on 16 vCPUs (AMD EPYC, AMD EPYC 9755, Intel Xeon).", "HSE06-D3(BJ) single point in our DFT code, with a search for lower electronic states (156 atoms): 15 s on one H200.", "ωB97M-V single point in our DFT code, with a search for lower electronic states (156 atoms): 35 s on one H200.", "HSE06-D3(BJ) single point in our DFT code, with a search for lower electronic states, 2 runs (164 to 168 atoms): 22 to 26 s each on one H100.", "ωB97M-V single point in our DFT code, with a search for lower electronic states (164 atoms): 49 s on one H100.", "search for a molecule's low forms with the learned potential OrbMol-v2, 4 runs (2 to 17 atoms): 11 to 66 s each on 8 vCPUs (AMD EPYC).", "r²SCAN+rVV10 relaxation of a molecule in our DFT code, with the learned potential OrbMol-v2 choosing the steps, 5 runs (2 to 17 atoms): 12 to 29 s each on 16 vCPUs (AMD EPYC).", "r²SCAN+rVV10 single point of a molecule in our DFT code, with a search for lower electronic states, 3 runs (2 to 6 atoms): 32 to 41 s each on 8 vCPUs (AMD EPYC).", "rev-vdW-DF2 single point of a molecule in our DFT code, with a search for lower electronic states, 3 runs (2 to 6 atoms): 18 to 25 s each on 8 vCPUs (AMD EPYC).", "RPBE single point of a molecule in our DFT code, with a search for lower electronic states, 3 runs (2 to 6 atoms): 9 to 13 s each on 8 vCPUs (AMD EPYC).", "HSE06-D3(BJ) single point of a molecule in our DFT code, with a search for lower electronic states, 2 runs (2 to 6 atoms): 19 to 25 s each on 8 vCPUs (AMD EPYC).", "ωB97M-V single point of a molecule in our DFT code, with a search for lower electronic states, 2 runs (2 to 6 atoms): 66 to 85 s each on 8 vCPUs (AMD EPYC).", "HSE06-D3(BJ) single point in our DFT code, with a search for lower electronic states, 2 runs (151 atoms): 732 to 964 s each on 16 vCPUs (AMD EPYC, Intel Xeon).", "ωB97M-V single point in our DFT code, with a search for lower electronic states, 2 runs (151 atoms): 1,204 to 1,850 s each on 16 vCPUs (AMD EPYC, Intel Xeon).", "r²SCAN+rVV10 single point of a molecule in our DFT code, with a search for lower electronic states, 2 runs (17 atoms): 38 to 47 s each on 16 vCPUs (AMD EPYC).", "rev-vdW-DF2 single point of a molecule in our DFT code, with a search for lower electronic states (17 atoms): 27 s on 16 vCPUs (AMD EPYC).", "RPBE single point of a molecule in our DFT code, with a search for lower electronic states (17 atoms): 17 s on 16 vCPUs (AMD EPYC).", "HSE06-D3(BJ) single point of a molecule in our DFT code, with a search for lower electronic states, 2 runs (5 to 17 atoms): 10 to 11 s each on one H200.", "ωB97M-V single point of a molecule in our DFT code, with a search for lower electronic states, 2 runs (5 to 17 atoms): 13 to 35 s each on one H200."]}